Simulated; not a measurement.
{"formula": "CsLaTeBr2", "space_group": "Cmcm", "property": "relaxed structure and formation energy", "method": {"name": "r²SCAN+rVV10", "program": "dft"}, "notes": ["A learned potential took the relaxation's first steps, and DFT finished it. No distortion of lower symmetry was looked for, except any that an order of spins or orbitals brings, so the crystal may be unstable against one.", "The values with spin–orbit coupling rest on a further run, with no atom moved. All the others leave it out.", "The hull is built from a list of measured and predicted phases of these elements, in the same method. Most of those were relaxed by a learned potential and then loosely by DFT, which in a few left the potential's cell as it was.", "Our list of phases has no other structure of this formula, so none was compared.", "The gap in r²SCAN+rVV10 is typically 20 to 30% too narrow, by our tests.", "With spin–orbit coupling a gap in r²SCAN+rVV10 is usually too narrow, so it needn't be nearer the real one than the gap without."], "structure": {"cell": {"a": 4.606, "b": 19.651, "c": 9.191}, "sites": [["Cs", "4c", 0, 0.291, 0.25], ["La", "4a", 0, 0, 0], ["Te", "4c", 0, 0.4939, 0.25], ["Br", "8f", 0, 0.1477, 0.014]], "relaxed_in": "r²SCAN+rVV10", "before_relaxation": {"source": "a calculated one from the Alexandria database", "space_group": "Cmcm", "cell": {"a": 4.68, "b": 20.031, "c": 9.223}, "sites": [["Cs", "4c", 0, 0.2916, 0.25], ["La", "4a", 0, 0, 0], ["Te", "4c", 0, 0.4945, 0.25], ["Br", "8f", 0, 0.1455, 0.0126]]}}, "values": {"formation_energy_eV_per_atom": -2.0, "energy_above_hull_meV_per_atom": 87, "cohesive_energy_eV_per_atom": 4.09, "band_gap_eV": 1.46, "gap_is_direct": false, "least_direct_gap_eV": 1.53, "density_g_per_cm3": 4.47, "volume_Å3_per_atom": 41.59, "magnetic_order": "none", "formation_energy_with_spin_orbit_eV_per_atom": -1.996, "band_gap_with_spin_orbit_eV": 1.3, "least_direct_gap_with_spin_orbit_eV": 1.3, "dimensions_of_bonding": 3, "is_polar": false, "nearest_neighbours_Å": {"La–Br": 2.91, "La–Te": 3.26, "Cs–Br": 3.55}, "neighbours": {"Cs": "6 Br (2 at 3.55 and 4 at 3.56 Å) and 1 Te at 3.99 Å", "La": "2 Br at 2.91 Å (180° apart) and 4 Te at 3.26 Å [LaBr₂Te₄ octahedron]", "Te": "4 La at 3.26 Å and 1 Cs at 3.99 Å", "Br": "1 La at 2.91 Å and 3 Cs (1 at 3.55 and 2 at 3.56 Å)"}, "lowest_mixture_of_other_formulas": [{"formula": "Cs2LaBr5", "space_group": "Pnma", "share_of_atoms": 0.533, "formation_energy_eV_per_atom": -2.219, "structure_is_from": "the Materials Project"}, {"formula": "La2Te3", "space_group": "Pnma", "share_of_atoms": 0.333, "formation_energy_eV_per_atom": -1.885, "structure_is_by_analogy": true}, {"formula": "CsBr", "space_group": "Pm-3m", "share_of_atoms": 0.133, "formation_energy_eV_per_atom": -2.06, "structure_is_from": "the Materials Project"}], "energy_above_that_mixture_meV_per_atom": 87}, "notes_on_the_results": {"notes": ["Through its 4 Te and 2 Br, La shares edges with 4 La, and corners with 4 La (La–Te–La 176°). That count leaves out Cs.", "The formation energy is relative to bcc Cs, double hcp La, trigonal Te and solid Br₂.", "No moments survive from a start with parallel spins.", "The band gap is indirect, from a point near k = (0.33, 1, 0) to the zone-boundary point k = (0, 1, 0). The least direct gap lies at the zone-boundary point k = (0, 1, 0). Here k is in the reciprocal axes of the conventional cell."], "on_the_method": {"known_error": "On compounds with a large volume per atom in our tests, it missed measured formation enthalpies by 0.06 eV per atom and volumes by 1.7% on average. Its competing phases and elements may have used any of our builds. Put on one zero, their energies agreed within 0.13 meV per atom in nine of ten, but about one magnetic run in fifty ended in another state."}}, "run_times": {"relaxation_and_ground_state": ["The learned potential PET-MAD, first guess at the structure, which DFT may not use (10 atoms): 13 s on 4 vCPUs (AMD EPYC).", "r²SCAN+rVV10 single point, 2 runs (10 atoms): 10 s (20 k-points) and 21 s (24 k-points, spin-polarised) on 4 vCPUs (Intel Xeon).", "r²SCAN+rVV10 relaxation (10 atoms, 24 k-points, 6 steps): 29 s on 4 vCPUs (Intel Xeon).", "r²SCAN+rVV10 relaxation (10 atoms, 108 k-points, 2 steps): 9 s on 16 vCPUs (Intel Xeon).", "r²SCAN+rVV10 single point with band energies (10 atoms, 24 k-points, bands at 49 k-points): 8 s on 16 vCPUs (Intel Xeon).", "r²SCAN+rVV10 single point with band energies, 2 runs (10 atoms, 24 k-points): 12 s (bands at 6 k-points) and 14 s (bands at 18 k-points) on 4 vCPUs (Intel Xeon).", "r²SCAN+rVV10+SOC single point with band energies, 2 runs (10 atoms, 20 k-points): 6 s (with a search for the band edges over many further k-points) and 13 s (bands at 11 k-points) on 16 vCPUs.", "Together these used 16 vCPU-minutes."]}}